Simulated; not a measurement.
{"formula": "K2CuGa3Se6", "space_group": "C2/c", "property": "the band gap in the modified Becke–Johnson potential, a semilocal stand-in for a hybrid", "method": {"name": "the mBJ potential, starting from the crystal as relaxed in r²SCAN+rVV10", "program": "VASP 6.6.1", "run_in": "mBJ", "in_general": "Tran and Blaha's potential (2009) is made for gaps. It is self-consistent on the ground state's structure and magnetic order, without spin–orbit coupling. In our tests against measured gaps, it erred by 0.2 eV without bias for 29 common s–p semiconductors, where r²SCAN was 0.55 too low. mBJ averaged 0.7 too low for wide-gap insulators, 0.4 for empty d shells and 1.3 for copper(I). Open d shells can be far off. VASP gives the potential and its levels, and our own scripts find the band edges.", "caveats": ["The authors of mBJ fitted its two parameters to the measured band gaps of 23 solids, and this crystal may have been among them."]}, "structure": {"cell": {"a": 10.986, "b": 11.01, "c": 20.649, "beta": 97.7}, "sites": [["K", "8f", 0.0861, 0.1924, 0.0811], ["K", "8f", 0.1706, 0.4331, 0.4187], ["Cu", "8f", 0.2505, 0.3129, 0.2501], ["Ga", "4e", 0, 0.0576, 0.25], ["Ga", "4e", 0, 0.5679, 0.25], ["Ga", "8f", 0.0336, 0.1874, 0.8817], ["Ga", "8f", 0.2173, 0.437, 0.6192], ["Se", "8f", 0.0867, 0.3003, 0.5484], ["Se", "8f", 0.1008, 0.4336, 0.1814], ["Se", "8f", 0.114, 0.0569, 0.6798], ["Se", "8f", 0.1349, 0.1922, 0.3186], ["Se", "8f", 0.1497, 0.3177, 0.82], ["Se", "8f", 0.1887, 0.0741, 0.9518]], "relaxed_in": "r²SCAN+rVV10", "starting_structure": "a measured one from the Crystallography Open Database"}, "values": {"band_gap_in_mBJ_in_eV": 2.04, "excess_of_the_least_direct_gap_over_the_band_gap_in_mBJ_in_eV": 0.01}, "notes_on_the_results": {"notes": ["Band gap in mBJ, by VASP, on the structure that r²SCAN+rVV10 gave: 2.04 eV, indirect, from the zone-boundary point k = (0.5, 0.5, 0) to Γ. The least direct gap is 2.05 eV, at Γ. Here k is in the reciprocal axes of the conventional cell.", "The potential's strength c, which follows from the cell's mean of |∇ρ|/ρ, is 1.28. Becke and Johnson's own potential has c = 1.", "Band gap in r²SCAN+rVV10 itself, by our DFT code in the ground state: 1.66 eV, direct, at Γ."]}, "run_times": {"this_calculation": ["VASP, mBJ ground state and band-edge search (48 atoms, 9 k-points): 2.3 h on 16 vCPUs (Intel Xeon)."]}}